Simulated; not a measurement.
{"formula": "PtHg", "space_group": "P4/mmm", "property": "sound and Debye temperature", "units": {"Debye temperature": "K", "longitudinal speed of sound": "km/s", "transverse speed of sound": "km/s"}, "notes": ["The starting structure is a measured one from the Crystallography Open Database, with 2 atoms in the primitive cell.", "A method without structure_from relaxed the crystal itself. Its time sums all of its runs on this crystal, with any search of magnetic orders. A method with structure_from starts from that ground state, whose runs its time leaves out, and so does one with relaxed_again_from, which then relaxes the crystal by its own method. Runs on elements and free atoms, which many crystals share, are mostly left out too. Machines differ, so like runs' times can differ severalfold. K-points are counted before symmetry."], "notes_on_several_methods": [{"methods": ["B3LYP, from the polycrystal's moduli", "PBE0, from the polycrystal's moduli", "r²SCAN0, from the polycrystal's moduli", "r²SCANh, from the polycrystal's moduli"], "note": "With unscreened exchange a metal's shear constants may be further off."}, {"methods": ["B3LYP, from the polycrystal's moduli", "HSE06+D3, from the polycrystal's moduli", "HSE06, from the polycrystal's moduli", "HSEsol, from the polycrystal's moduli", "PBE0, from the polycrystal's moduli", "r²SCAN0, from the polycrystal's moduli", "r²SCANh, from the polycrystal's moduli"], "note": "Those differ slightly, which adds to the error of any difference between the runs, and can by itself fail a check."}], "caution": "Some of these results are doubtful; see the notes after them.", "calculated": {"the local density approximation": [{"method": "LDA, from the elastic constants", "program": "our DFT code", "structure_from": "LDA", "calculation": "Christoffel's equation for sound", "values": {"longitudinal speed of sound": 3.61, "transverse speed of sound": 1.5, "Debye temperature": 196}, "vCPU_hours": 0.13, "longest_run": "Our DFT code, LDA relaxation in a fixed cell for the elastic constants (2 atoms, 16,464 k-points, 1 step): 13 s on 16 vCPUs (Intel Xeon)"}], "GGAs": [{"method": "AM05, from the elastic constants", "program": "VASP 6.6.1", "structure_from": "AM05", "calculation": "Christoffel's equation for sound", "values": {"longitudinal speed of sound": 3.5, "transverse speed of sound": 1.5, "Debye temperature": 195}}, {"method": "BLYP, from the elastic constants", "program": "our DFT code", "structure_from": "BLYP", "calculation": "Christoffel's equation for sound", "values": {"longitudinal speed of sound": 2.81, "transverse speed of sound": 1.03, "Debye temperature": 128}, "vCPU_hours": 0.2, "longest_run": "Our DFT code, BLYP relaxation in a fixed cell for the elastic constants (2 atoms, 13,520 k-points, 1 step): 27 s on 16 vCPUs (Intel Xeon)"}, {"method": "PBE, from the elastic constants", "program": "our DFT code", "structure_from": "PBE", "calculation": "Christoffel's equation for sound", "values": {"longitudinal speed of sound": 3.26, "transverse speed of sound": 1.38, "Debye temperature": 176}, "vCPU_hours": 0.16, "longest_run": "Our DFT code, PBE relaxation in a fixed cell for the elastic constants (2 atoms, 15,309 k-points, 1 step): 14 s on 16 vCPUs (Intel Xeon)"}, {"method": "PBEsol, from the elastic constants", "program": "our DFT code", "structure_from": "PBEsol", "calculation": "Christoffel's equation for sound", "values": {"longitudinal speed of sound": 3.51, "transverse speed of sound": 1.48, "Debye temperature": 192}, "vCPU_hours": 0.15, "longest_run": "Our DFT code, PBEsol relaxation in a fixed cell for the elastic constants (2 atoms, 15,309 k-points, 1 step): 10 s on 16 vCPUs (AMD EPYC)"}, {"method": "revPBE, from the elastic constants", "program": "our DFT code", "structure_from": "revPBE", "calculation": "Christoffel's equation for sound", "values": {"longitudinal speed of sound": 3.15, "transverse speed of sound": 1.34, "Debye temperature": 170}, "vCPU_hours": 0.12, "longest_run": "Our DFT code, revPBE relaxation in a fixed cell for the elastic constants (2 atoms, 15,309 k-points, 1 step): 11 s on 16 vCPUs (AMD EPYC)"}, {"method": "RPBE, from the elastic constants", "program": "our DFT code", "structure_from": "RPBE", "calculation": "Christoffel's equation for sound", "values": {"longitudinal speed of sound": 3.11, "transverse speed of sound": 1.33, "Debye temperature": 168}, "vCPU_hours": 0.12, "longest_run": "Our DFT code, RPBE relaxation in a fixed cell for the elastic constants (2 atoms, 15,309 k-points, 1 step): 9 s on 16 vCPUs (AMD EPYC)"}], "GGAs with dispersion forces": [{"method": "BEEF-vdW, from the elastic constants", "program": "VASP 6.6.1", "structure_from": "BEEF-vdW", "calculation": "Christoffel's equation for sound", "values": {"longitudinal speed of sound": 3.07, "transverse speed of sound": 1.35, "Debye temperature": 170}}, {"method": "optB86b-vdW, from the elastic constants", "program": "VASP 6.6.1", "structure_from": "optB86b-vdW", "calculation": "Christoffel's equation for sound", "values": {"longitudinal speed of sound": 3.36, "transverse speed of sound": 1.4, "Debye temperature": 180}}, {"method": "optB88-vdW, from the elastic constants", "program": "VASP 6.6.1", "structure_from": "optB88-vdW", "calculation": "Christoffel's equation for sound", "values": {"longitudinal speed of sound": 3.22, "transverse speed of sound": 1.31, "Debye temperature": 167}}, {"method": "PBE+D3, from the elastic constants", "program": "our DFT code", "structure_from": "PBE+D3", "calculation": "Christoffel's equation for sound", "values": {"longitudinal speed of sound": 3.44, "transverse speed of sound": 1.49, "Debye temperature": 192}, "vCPU_hours": 0.14, "longest_run": "Our DFT code, PBE+D3 relaxation in a fixed cell for the elastic constants (2 atoms, 15,309 k-points, 1 step): 10 s on 16 vCPUs (AMD EPYC)"}, {"method": "rev-vdW-DF2, from the elastic constants", "program": "VASP 6.6.1", "structure_from": "rev-vdW-DF2", "calculation": "Christoffel's equation for sound", "values": {"longitudinal speed of sound": 3.33, "transverse speed of sound": 1.39, "Debye temperature": 178}}, {"method": "revPBE+D3, from the elastic constants", "program": "our DFT code", "structure_from": "revPBE+D3", "calculation": "Christoffel's equation for sound", "values": {"longitudinal speed of sound": 3.52, "transverse speed of sound": 1.56, "Debye temperature": 202}, "vCPU_hours": 0.18, "longest_run": "Our DFT code, revPBE+D3 relaxation in a fixed cell for the elastic constants (2 atoms, 15,309 k-points, 1 step): 23 s on 16 vCPUs (Intel Xeon)"}, {"method": "rVV10, from the elastic constants", "program": "VASP 6.6.1", "structure_from": "rVV10", "calculation": "Christoffel's equation for sound", "values": {"longitudinal speed of sound": 3.17, "transverse speed of sound": 1.31, "Debye temperature": 165}}, {"method": "vdW-DF-cx, from the elastic constants", "program": "VASP 6.6.1", "structure_from": "vdW-DF-cx", "calculation": "Christoffel's equation for sound", "values": {"longitudinal speed of sound": 3.47, "transverse speed of sound": 1.47, "Debye temperature": 190}}, {"method": "vdW-DF2, from the elastic constants", "program": "VASP 6.6.1", "structure_from": "vdW-DF2", "calculation": "Christoffel's equation for sound", "values": {"longitudinal speed of sound": 2.62, "transverse speed of sound": 0.917, "Debye temperature": 110}}, {"method": "vdW-DF3-opt2, from the elastic constants", "program": "VASP 6.6.1", "structure_from": "vdW-DF3-opt2", "calculation": "Christoffel's equation for sound", "values": {"longitudinal speed of sound": 3.35, "transverse speed of sound": 1.39, "Debye temperature": 179}}], "meta-GGAs": [{"method": "LAK, from the elastic constants", "program": "VASP 6.6.1", "structure_from": "LAK", "calculation": "Christoffel's equation for sound", "values": {"longitudinal speed of sound": 2.89, "transverse speed of sound": 1.22, "Debye temperature": 153}}, {"method": "MS2, from the elastic constants", "program": "VASP 6.6.1", "structure_from": "MS2", "calculation": "Christoffel's equation for sound", "values": {"longitudinal speed of sound": 3.53, "transverse speed of sound": 1.47, "Debye temperature": 191}}, {"method": "OFR2, from the elastic constants", "program": "VASP 6.6.1", "structure_from": "OFR2", "calculation": "Christoffel's equation for sound", "values": {"longitudinal speed of sound": 3.4, "transverse speed of sound": 1.37, "Debye temperature": 178}}, {"method": "revTPSS, from the elastic constants", "program": "VASP 6.6.1", "structure_from": "revTPSS", "calculation": "Christoffel's equation for sound", "values": {"longitudinal speed of sound": 3.59, "transverse speed of sound": 1.58, "Debye temperature": 205}}, {"method": "r²SCAN+D3, from the elastic constants", "program": "our DFT code", "structure_from": "r²SCAN+D3", "calculation": "Christoffel's equation for sound", "values": {"longitudinal speed of sound": 3.47, "transverse speed of sound": 1.46, "Debye temperature": 189}, "vCPU_hours": 0.28, "longest_run": "Our DFT code, r²SCAN+D3 relaxation in a fixed cell for the elastic constants (2 atoms, 15,309 k-points, 1 step): 23 s on 16 vCPUs (AMD EPYC)"}, {"method": "r²SCAN+D4, from the elastic constants", "program": "our DFT code", "structure_from": "r²SCAN+D4", "calculation": "Christoffel's equation for sound", "values": {"longitudinal speed of sound": 3.44, "transverse speed of sound": 1.44, "Debye temperature": 186}, "vCPU_hours": 0.32, "longest_run": "Our DFT code, r²SCAN+D4 relaxation in a fixed cell for the elastic constants (2 atoms, 15,309 k-points, 1 step): 23 s on 16 vCPUs (AMD EPYC)"}, {"method": "r²SCAN+rVV10, from the elastic constants", "program": "our DFT code", "structure_from": "r²SCAN+rVV10", "calculation": "Christoffel's equation for sound", "values": {"longitudinal speed of sound": 3.48, "transverse speed of sound": 1.46, "Debye temperature": 189}, "vCPU_hours": 0.4, "longest_run": "Our DFT code, r²SCAN+rVV10 relaxation in a fixed cell for the elastic constants (2 atoms, 15,309 k-points, 1 step): 31 s on 16 vCPUs (Intel Xeon)"}, {"method": "r²SCAN, from the elastic constants", "program": "our DFT code", "structure_from": "r²SCAN", "calculation": "Christoffel's equation for sound", "values": {"longitudinal speed of sound": 3.37, "transverse speed of sound": 1.4, "Debye temperature": 180}, "vCPU_hours": 0.23, "longest_run": "Our DFT code, r²SCAN relaxation in a fixed cell for the elastic constants (2 atoms, 15,309 k-points, 1 step): 17 s on 16 vCPUs (AMD EPYC)"}, {"method": "r²SCAN, from the elastic constants", "program": "VASP 6.6.1", "structure_from": "r²SCAN", "calculation": "Christoffel's equation for sound", "values": {"longitudinal speed of sound": 3.35, "transverse speed of sound": 1.37, "Debye temperature": 177}}, {"method": "SCAN, from the elastic constants", "program": "VASP 6.6.1", "structure_from": "SCAN", "calculation": "Christoffel's equation for sound", "values": {"longitudinal speed of sound": 3.34, "transverse speed of sound": 1.23, "Debye temperature": 159}}], "hybrid functionals": [{"method": "B3LYP, from the polycrystal's moduli", "program": "our DFT code", "structure_from": "B3LYP", "calculation": "small strains in a hybrid", "notes": ["Our DFT code strained the relaxed crystal in B3LYP. Its stresses are corrected for a coarse k-mesh by runs of r²SCAN."], "caution": "Some of these results are doubtful; see the notes after them.", "values": {"Debye temperature": 159}, "vCPU_hours": 4.2, "longest_run": "Our DFT code, B3LYP single point for the elastic constants (2 atoms, 1,944 k-points): 3.1 min on 16 vCPUs (Intel Xeon)", "notes_on_the_results": {"notes": ["With 1,944 k-points on the coarse mesh in place of 1,372, the bulk and shear moduli are 128 and 25.9 GPa, and single strains' stiffnesses move by up to 18%."]}}, {"method": "HSE06+D3, from the polycrystal's moduli", "program": "our DFT code", "structure_from": "HSE06+D3", "calculation": "small strains in HSE06", "notes": ["Our DFT code strained the relaxed crystal in HSE06+D3. Its stresses are corrected for a coarse k-mesh by runs of r²SCAN+rVV10."], "caution": "Some of these results are doubtful; see the notes after them.", "values": {"Debye temperature": 218}, "vCPU_hours": 3.8, "longest_run": "Our DFT code, HSE06+D3 single point for the elastic constants (2 atoms, 1,944 k-points): 2.4 min on 16 vCPUs (AMD EPYC)", "notes_on_the_results": {"notes": ["With 1,944 k-points on the coarse mesh in place of 1,372, the bulk and shear moduli are 194 and 53.6 GPa, and single strains' stiffnesses move by up to 3%."]}}, {"method": "HSE06, from the polycrystal's moduli", "program": "our DFT code", "structure_from": "HSE06", "calculation": "small strains in HSE06", "notes": ["Our DFT code strained the relaxed crystal in HSE06. Its stresses are corrected for a coarse k-mesh by runs of r²SCAN."], "caution": "Some of these results are doubtful; see the notes after them.", "values": {"Debye temperature": 196}, "vCPU_hours": 4.0, "longest_run": "Our DFT code, HSE06 single point for the elastic constants (2 atoms, 1,944 k-points): 4.7 min on 16 vCPUs (AMD EPYC)", "notes_on_the_results": {"notes": ["With 1,944 k-points on the coarse mesh in place of 1,372, the bulk and shear moduli are 162 and 41.9 GPa, and single strains' stiffnesses move by up to 5%."]}}, {"method": "HSEsol, from the polycrystal's moduli", "program": "our DFT code", "structure_from": "HSEsol", "calculation": "small strains in a hybrid", "notes": ["Our DFT code strained the relaxed crystal in HSEsol. Its stresses are corrected for a coarse k-mesh by runs of r²SCAN."], "caution": "Some of these results are doubtful; see the notes after them.", "values": {"Debye temperature": 205}, "vCPU_hours": 3.4, "longest_run": "Our DFT code, HSEsol single point for the elastic constants (2 atoms, 1,944 k-points): 2.2 min on 16 vCPUs (AMD EPYC)", "notes_on_the_results": {"notes": ["With 1,944 k-points on the coarse mesh in place of 1,372, the bulk and shear moduli are 184 and 46.9 GPa, and single strains' stiffnesses move by up to 4%."]}}, {"method": "PBE0, from the polycrystal's moduli", "program": "our DFT code", "structure_from": "PBE0", "calculation": "small strains in a hybrid", "notes": ["Our DFT code strained the relaxed crystal in PBE0. Its stresses are corrected for a coarse k-mesh by runs of r²SCAN."], "caution": "Some of these results are doubtful; see the notes after them.", "values": {"Debye temperature": 199}, "vCPU_hours": 3.8, "longest_run": "Our DFT code, PBE0 single point for the elastic constants (2 atoms, 1,944 k-points): 2.2 min on 16 vCPUs (AMD EPYC)", "notes_on_the_results": {"notes": ["With 1,944 k-points on the coarse mesh in place of 1,372, the bulk and shear moduli are 163 and 40.3 GPa, and single strains' stiffnesses move by up to 19%."]}}, {"method": "r²SCAN0, from the polycrystal's moduli", "program": "our DFT code", "structure_from": "r²SCAN0", "calculation": "small strains in a hybrid", "notes": ["Our DFT code strained the relaxed crystal in r²SCAN0. Its stresses are corrected for a coarse k-mesh by runs of r²SCAN."], "caution": "Some of these results are doubtful; see the notes after them.", "values": {"Debye temperature": 199}, "vCPU_hours": 4.2, "longest_run": "Our DFT code, r²SCAN0 relaxation in a fixed cell for the elastic constants (2 atoms, 1,372 k-points, 1 step): 2.4 min on 16 vCPUs (Intel Xeon)", "notes_on_the_results": {"notes": ["With 1,944 k-points on the coarse mesh in place of 1,372, the bulk and shear moduli are 171 and 40.3 GPa, and single strains' stiffnesses move by up to 21%."]}}, {"method": "r²SCANh, from the polycrystal's moduli", "program": "our DFT code", "structure_from": "r²SCANh", "calculation": "small strains in a hybrid", "notes": ["Our DFT code strained the relaxed crystal in r²SCANh. Its stresses are corrected for a coarse k-mesh by runs of r²SCAN."], "caution": "Some of these results are doubtful; see the notes after them.", "values": {"Debye temperature": 186}, "vCPU_hours": 5.5, "longest_run": "Our DFT code, r²SCANh single point for the elastic constants (2 atoms, 1,944 k-points): 4.1 min on 16 vCPUs (AMD EPYC)", "notes_on_the_results": {"notes": ["With 1,944 k-points on the coarse mesh in place of 1,372, the bulk and shear moduli are 167 and 38.4 GPa, and single strains' stiffnesses move by up to 6%."]}}]}, "notes_on_the_results": {"notes_on_several_methods": [{"methods": ["B3LYP, from the polycrystal's moduli", "HSE06+D3, from the polycrystal's moduli", "HSE06, from the polycrystal's moduli", "HSEsol, from the polycrystal's moduli", "PBE0, from the polycrystal's moduli", "r²SCAN0, from the polycrystal's moduli", "r²SCANh, from the polycrystal's moduli"], "note": "r²SCAN has next to no gap there, so that correction is rough."}]}}